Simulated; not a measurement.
{"formula": "Li2Tl3MoF9", "space_group": "P-3m1", "property": "relaxed structure and formation energy", "method": {"name": "r²SCAN+U (U = 2.7 eV on Mo)", "program": "our DFT code", "known_error": "On oxides and halides with a U in our tests, it missed measured formation enthalpies by 0.03 eV per atom and volumes by 1% on average. Its competing phases and elements may have used any of our builds. Put on one zero, their energies agreed within 0.13 meV per atom in nine of ten, but about one magnetic run in fifty ended in another state."}, "notes": ["A learned potential took the relaxation's first steps, and DFT finished it. No distortion of lower symmetry was looked for, except any that an order of spins or orbitals brings, so the crystal may be unstable against one.", "The values with spin–orbit coupling rest on a further run, with no atom moved and the spins started along c. All the others leave it out. In our tests on six compounds, our DFT code and VASP differed by 0.01 eV per atom on average in the coupling's effect on the formation energy.", "The hull is built from a list of measured and predicted phases of these elements, in the same method. Most of those were relaxed by a learned potential and then loosely by DFT, which in a few left the potential's cell as it was.", "The energies of the metals with a U, and of O₂, F₂ and Cl₂, each have a shift that is fitted to measured formation enthalpies.", "In our tests on fluorides of Cr and Co, the method favoured the metal's higher valence by about 0.2 eV per metal atom, which bears on the energy above the hull.", "A label such as Tl1 counts that element's sites, in the structure's order.", "The formation energy is relative to bcc Li, hcp Tl, Mo's fitted energy and F₂'s fitted energy.", "Our list of phases has no other structure of this formula, so none was compared.", "The gap in r²SCAN+U may be too narrow, but a U on Mo or W can also open a gap in a crystal that is really a metal.", "r²SCAN+U can choose the wrong magnetic order, or give one to a crystal that really has none."], "caution": "Some of these results are doubtful; see the notes after them.", "structure": {"cell": {"a": 5.864, "c": 7.49}, "sites": [["Li", "2d", "1/3", "2/3", 0.1249], ["Tl", "1a", 0, 0, 0], ["Tl", "2d", "1/3", "2/3", 0.72], ["Mo", "1b", 0, 0, 0.5], ["F", "3e", 0.5, 0, 0], ["F", "6i", 0.1547, 0.8453, 0.3408]], "relaxed_in": "r²SCAN+U (U = 2.7 eV on Mo)", "before_relaxation": {"source": "a calculated one from the Alexandria database", "space_group": "P-3m1", "cell": {"a": 6.002, "c": 7.696}, "sites": [["Li", "2d", "1/3", "2/3", 0.1217], ["Tl", "1a", 0, 0, 0], ["Tl", "2d", "1/3", "2/3", 0.7231], ["Mo", "1b", 0, 0, 0.5], ["F", "3e", 0.5, 0, 0], ["F", "6i", 0.154, 0.846, 0.3421]]}}, "values": {"formation_energy_eV_per_atom": -2.549, "energy_above_hull_meV_per_atom": 30, "band_gap_eV": 1.81, "gap_is_direct": false, "least_direct_gap_eV": 1.91, "density_g_per_cm3": 6.66, "volume_Å3_per_atom": 14.87, "magnetic_order": "ferromagnetic", "kind_of_order_is_decided_in_this_method": false, "net_moment_μB_per_formula_unit": 2.0, "formation_energy_with_spin_orbit_eV_per_atom": -2.51, "band_gap_with_spin_orbit_eV": 1.8, "dimensions_of_bonding": 3, "is_polar": false, "nearest_neighbours_Å": {"Li–F": 1.93, "Mo–F": 1.97, "Tl–F": 2.7}, "neighbours": {"Li": "6 F (3 at 1.93 and 3 at 2.43 Å) [LiF₆ octahedron, uneven bonds, angles 81 to 99°]", "Tl1": "12 F (6 at 2.93 and 6 at 3.00 Å) [TlF₁₂ cuboctahedron]", "Tl2": "9 F (3 at 2.70 and 6 at 2.97 Å) [3 more F at 3.37 Å]", "Mo": "6 F at 1.97 Å [MoF₆ octahedron]", "F1": "2 Li at 1.93 Å (180° apart) and 4 Tl (2 at 2.70 and 2 at 2.93 Å)", "F2": "1 Mo at 1.97 Å, 1 Li at 2.43 Å and 3 Tl (2 at 2.97 and 1 at 3.00 Å)"}, "shortest_distances_of_other_pairs_Å": {"Li–Tl": 3.03, "Tl–Mo": 3.74, "Li–Li": 3.87, "Tl–Tl": 3.98}, "lowest_mixture_of_other_formulas": [{"formula": "Tl2MoF6", "space_group": "P-1", "share_of_atoms": 0.6, "formation_energy_eV_per_atom": -2.464, "structure_is_from": "OQMD"}, {"formula": "LiF", "space_group": "Fm-3m", "share_of_atoms": 0.267, "formation_energy_eV_per_atom": -3.182, "structure_is_from": "the Materials Project"}, {"formula": "TlF", "space_group": "Pbcm", "share_of_atoms": 0.133, "formation_energy_eV_per_atom": -1.893, "structure_is_from": "the Materials Project"}], "energy_above_that_mixture_meV_per_atom": 30}, "notes_on_the_results": {"notes": ["Another state ties with parallel spins, which are shown by convention.", "The lowest orders that were compared lie within 1 meV per magnetic atom of each other, so in this method the crystal would order only below about 10 K, if at all, unless other pairs of spins couple more strongly.", "Through its 6 F, Li shares faces with 7 Tl, and corners with 3 Li (Li–F–Li 180°) and 3 Mo. Through its 12 F, Tl1 shares faces with 6 Li, 6 Tl and 2 Mo, and corners with 6 Tl. Through its 9 F, Tl2 shares faces with 4 Li and 3 Tl, edges with 3 Mo, and corners with 9 Tl. Through its 6 F, Mo shares faces with 2 Tl, edges with 6 Tl, and corners with 6 Li.", "The magnetic order is undecided, since the lowest states are too close to rank with confidence.", "The gap depends on the order: in r²SCAN+U and on the same k-points, another state, with opposed spins and no net moment, has a gap that is 0.09 eV wider.", "Occupations of the d shells' natural orbitals, out of 1 for each spin, with U = 2.7 eV on Mo: Mo, majority 0.98 × 2, 0.29 × 2, 0.23 and minority 0.27 × 2, 0.18, 0.14 × 2.", "The electrons with a U may settle in several states, and this is the lowest that a search found in this cell.", "The band gap is indirect, from M to A. Both edges of the gap belong to the majority spin. The least direct gap within one spin lies at a point near k = (0.39, 0.22, 0.5). Here k is in the reciprocal axes of the conventional cell."]}, "run_times": {"relaxation_and_ground_state": ["The learned potential PET-MAD, first guess at the structure, which DFT may not use (15 atoms): 14 s on 4 vCPUs (AMD EPYC).", "Our DFT code, r²SCAN+U single point, 7 runs (spin-polarised): from 7 s (15 atoms, 36 k-points, light settings) to 49 s (15 atoms, 48 k-points) on 4 vCPUs (Intel Xeon), summing to 2.0 min.", "Our DFT code, r²SCAN+U single point, 2 runs (30 atoms, spin-polarised, light settings): 12 s (24 k-points) and 16 s (32 k-points) on 16 vCPUs (Intel Xeon).", "Our DFT code, r²SCAN+U search for the lowest filling of the orbitals, 2 runs (15 atoms, 18 k-points, spin-polarised, light settings): 9 to 65 s each on 4 vCPUs (Intel Xeon).", "Our DFT code, r²SCAN+U relaxation, 4 runs (spin-polarised): from 17 s (15 atoms, 240 k-points, 2 steps) to 44 s (15 atoms, 48 k-points, 7 steps) on 16 vCPUs (Intel Xeon), summing to 2.0 min.", "Our DFT code, r²SCAN+U single point (15 atoms, 48 k-points, light settings): 10 s on 4 vCPUs (Intel Xeon).", "Our DFT code, r²SCAN+U single point with band energies, 2 runs (15 atoms, 288 k-points, spin-polarised): 16 s (bands at 39 k-points) and 25 s (bands at 43 k-points) on 16 vCPUs (Intel Xeon).", "Our DFT code, r²SCAN+U single point with band energies (15 atoms, 36 k-points, bands at 12 k-points, spin-polarised): 15 s on 4 vCPUs (Intel Xeon).", "Our DFT code, r²SCAN+U+SOC single point with band energies (15 atoms, 36 k-points, bands at 12 k-points): 17 s on 16 vCPUs (Intel Xeon).", "Together these used 71 vCPU-minutes."]}}